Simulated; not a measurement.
{"series": "Loss of Br from MBr5 as a radical, in the gas", "what_changes": "the central atom, M", "about": "These values are gathered from the members' own records, and the series may have further members that aren't given here. A pair of members is compared in the methods that have both. The methods disagree on it if two put it in opposite orders, each by more than any stated margin, and it's otherwise too close to tell if one is within that margin. Signs are counted likewise. A percentage is null where the mean size is within the margin. Agreement between methods doesn't show that they're right.", "quantities": [{"quantity": "the reaction's enthalpy at 298 K, in kJ/mol", "methods_and_checks": ["Single points, in Gaussian bases, on PBE0-D3(BJ) structures, with shared vibrational and spin–orbit terms. CCSD(T) is in a triple-zeta basis, with MP2's correction to quadruple zeta. A member may never have been made. The check that follows covers only the members that are marked as within it. On 30 measured transition metals' bond enthalpies (nearly all to F, Cl or methyl, and none of them to Zr or Hf), ωB97M-V is off by a mean of 18 kJ/mol (4.8%), and passes the marks that were set beforehand."], "members": [{"member": "NbBr5", "note": "ωB97M-V's reaction energy is 27 kJ/mol below CCSD(T)'s 224 (both electronic), so the main value is unsure.", "ωB97M-V": 180.8, "PBE0-D3(BJ)": 210.6, "r²SCAN-D4": 229.9, "ωB97M(2)": 212.9, "CCSD(T)": 207.6}, {"member": "TaBr5", "note": "It's within the check.", "ωB97M-V": 248.7, "PBE0-D3(BJ)": 274.0, "r²SCAN-D4": 284.0, "ωB97M(2)": 275.5, "CCSD(T)": 271.6}, {"member": "MoBr5", "note": "It's within the check. ωB97M-V's reaction energy is 30 kJ/mol below CCSD(T)'s 137 (both electronic), so the main value is unsure.", "ωB97M-V": 92.2, "PBE0-D3(BJ)": 122.0, "r²SCAN-D4": 138.3, "ωB97M(2)": 132.4, "CCSD(T)": 121.8}, {"member": "WBr5", "note": "It's within the check. WBr5 has a degenerate ground state, whose spin–orbit lowering (about 14 kJ/mol to first order) is treated only roughly, and may be missed in part or wholly. Every method shares that error.", "ωB97M-V": 171.1, "PBE0-D3(BJ)": 197.9, "r²SCAN-D4": 207.2, "ωB97M(2)": 203.5, "CCSD(T)": 193.2}, {"member": "ReBr5", "note": "It's within the check. In ωB97M-V the doublet of ReBr4 is only 20 kJ/mol higher, which is too little to be sure of its spin.", "ωB97M-V": 173.3, "PBE0-D3(BJ)": 201.0, "r²SCAN-D4": 216.2, "ωB97M(2)": 206.9, "CCSD(T)": 195.3}], "agreement": {"margin": 4.0, "all methods": {"on_each_member's_sign": {"agree": 5, "disagree": 0}, "on_each_pair's_order": {"agree": 9, "disagree": 0, "too_close_to_tell": 1}}, "PBE0-D3(BJ) against ωB97M-V": {"on_each_member's_sign": {"agree": 5, "disagree": 0}, "on_each_pair's_order": {"agree": 9, "disagree": 0, "too_close_to_tell": 1}, "mean_difference": 27.9, "mean_absolute_difference_as_percent_of_the_mean_size": 16.1, "mean_absolute_difference_in_changes_between_members_as_percent_of_their_mean_size": 3.7}, "r²SCAN-D4 against ωB97M-V": {"on_each_member's_sign": {"agree": 5, "disagree": 0}, "on_each_pair's_order": {"agree": 9, "disagree": 0, "too_close_to_tell": 1}, "mean_difference": 41.9, "mean_absolute_difference_as_percent_of_the_mean_size": 24.2, "mean_absolute_difference_in_changes_between_members_as_percent_of_their_mean_size": 11.7}, "ωB97M(2) against ωB97M-V": {"on_each_member's_sign": {"agree": 5, "disagree": 0}, "on_each_pair's_order": {"agree": 9, "disagree": 0, "too_close_to_tell": 1}, "mean_difference": 33.0, "mean_absolute_difference_as_percent_of_the_mean_size": 19.1, "mean_absolute_difference_in_changes_between_members_as_percent_of_their_mean_size": 8.8}, "CCSD(T) against ωB97M-V": {"on_each_member's_sign": {"agree": 5, "disagree": 0}, "on_each_pair's_order": {"agree": 9, "disagree": 0, "too_close_to_tell": 1}, "mean_difference": 24.7, "mean_absolute_difference_as_percent_of_the_mean_size": 14.2, "mean_absolute_difference_in_changes_between_members_as_percent_of_their_mean_size": 6.2}}}, {"quantity": "the length of the bond that breaks, in Å", "methods_and_checks": ["Relaxed in PBE0-D3(BJ), in the DFT code. On 33 measured gas-phase bond lengths, PBE0-D3(BJ) is off by a mean of 0.009 Å (0.5%), and passes the marks that were set beforehand."], "members": [{"member": "NbBr5", "PBE0-D3(BJ)": 2.469}, {"member": "TaBr5", "PBE0-D3(BJ)": 2.469}, {"member": "MoBr5", "PBE0-D3(BJ)": 2.433}, {"member": "WBr5", "PBE0-D3(BJ)": 2.453}, {"member": "ReBr5", "PBE0-D3(BJ)": 2.449}]}]}